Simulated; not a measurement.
{"formula": "AuAsTe", "space_group": "Cm", "property": "band gap", "method": {"name": "HSE06, without phonons or spin–orbit coupling, but for the values that name the coupling", "program": "dft", "known_error": "In our tests HSE06 closed several narrow gaps, of up to 0.3 eV, and an optical one of 0.75 eV. A zero can also be false where the real crystal has a lower symmetry."}, "notes": ["The calculation keeps the crystal's symmetry, so it could miss a gap that needs orbitals or charges to order, or atoms to pair."], "values": {"band_gap_eV": 0.0, "band_gap_with_spin_orbit_eV": 0.0}, "structure": {"cell": {"a": 7.838, "b": 3.972, "c": 4.712, "beta": 88.88}, "sites": [["Au", "2a", 0, 0, 0], ["As", "2a", 0.3842, 0, 0.7229], ["Te", "2a", 0.626, 0, 0.3274]], "relaxed_in": "r²SCAN+rVV10", "starting_structure": "a calculated one from the Alexandria database"}, "ground_state": {"method": "r²SCAN+rVV10", "program": "dft", "energy_above_hull_meV_per_atom": 39, "band_gap_eV": 0.0, "band_gap_with_spin_orbit_eV": 0.0, "magnetic_order": "none"}, "notes_on_the_results": {"notes": ["When HSE06 is made self-consistent with spin–orbit coupling, there is still no gap."]}, "run_times": {"this_property": ["HSE06 single point with band energies (3 atoms, 245 k-points, bands at 11 k-points): 18 s on 16 vCPUs (AMD EPYC).", "r²SCAN+SOC single point with band energies (3 atoms, 392 k-points, with a search for the band edges over many further k-points): 12 s on 16 vCPUs (AMD EPYC).", "HSE06+SOC single point with band energies (3 atoms, 245 k-points, bands at 4 k-points): 93 s on 16 vCPUs (AMD EPYC).", "r²SCAN single point (3 atoms, 144 k-points): 8 s on 4 vCPUs (AMD EPYC).", "r²SCAN single point (3 atoms, 3,024 k-points): 16 s on 16 vCPUs (AMD EPYC).", "r²SCAN single point with band energies (3 atoms, 600 k-points, bands at 828 k-points): 34 s on 4 vCPUs (AMD EPYC).", "Together these used 40 vCPU-minutes."]}}